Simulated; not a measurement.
{"formula": "ZnTe", "space_group": "Cmcm", "property": "Seebeck coefficient against doping and temperature", "of": {"carriers": "electrons"}, "method": {"name": "Boltzmann equation at a constant relaxation time, on HSE06's bands with spin–orbit coupling, as our own script fitted them to its levels and r²SCAN's", "program": "The DFT code and BoltzTraP2 26.3.1", "known_error": "In our tests on five undoped semimetals at 300 K, it had the wrong sign in two, and missed the measured coefficients by 8 to 79 μV/K, while it gave another, Fe₂VAl, a false gap of about 1 eV. In later tests with the DFT code on ScAs and WSi₂, whose bands overlap by over 1 eV, it had the right signs, and missed their small coefficients by up to 7 μV/K. Our only test on a doped crystal whose bands overlap by over 0.1 eV in r²SCAN was Cu₃SbSe₄, which is really a semiconductor, and there it missed measured coefficients by up to 370 μV/K."}, "notes": ["Each mass is that of one parabolic band with as many electrons and the same conductivity or Seebeck coefficient. Those are of the electrons alone, and count the undoped crystal's own among them.", "The values without an axis are for grains of all orientations side by side.", "While one sign of carrier conducts, the coefficient depends on how the relaxation time changes with energy, and not on its length. The second set of values has scattering in proportion to the density of states, which in doped crystals missed measurements by more, nearly always falling short, and sometimes had the wrong sign. Among undoped semimetals it had the measured sign in CoSi, NbP, NbAs, TaAs and ScAs, but on r²SCAN's bands not in Fe₂VAl.", "Doping only moves the Fermi level in the static crystal's bands, which is crude at 10²¹ per cm³. Phonon drag and polarons are left out, and whether the crystal can be so doped or so heated isn't calculated."], "caution": "Some of these results are doubtful; see the notes after them.", "values": {"seebeck_coefficient_microvolt_per_K": null}, "structure": {"cell": {"a": 5.451, "b": 6.572, "c": 5.425}, "sites": [["Zn", "4c", 0, 0.1385, 0.25], ["Te", "4c", 0, 0.7305, 0.25]], "relaxed_in": "r²SCAN+rVV10", "starting_structure": "a calculated one from the Materials Project"}, "ground_state": {"method": "r²SCAN+rVV10", "program": "dft", "energy_above_hull_meV_per_atom": 271, "magnetic_order": "none"}, "notes_on_the_results": {"notes": ["The interpolation misses further points by about 12 meV, which is more than our check allows. So the figures are only a guide, and aren't counted as this crystal's values.", "The bands are r²SCAN's, corrected by a fit to HSE06's own levels at 68 k-points. Near the edges the fit misses a point that is left out of it by about 3 meV, on average.", "The bands have an overlap of 1.27 eV, against an overlap of 1.43 eV in r²SCAN with spin–orbit coupling. A narrow gap or an overlap can change much with the method, and these results with it.", "Within 0.3 eV of their bottom, the conduction bands have minima at the zone-boundary point k = (0, 1, 0) (one valley). Here k is in the reciprocal axes of the conventional cell. Valleys with a barrier of under 15 meV between them count as one.", "BoltzTraP2 interpolated the bands from 709 k-points that symmetry leaves distinct, and misses further points in and around the overlap by about 12 meV.", "If the real crystal has a gap, even HSE06 may leave it too narrow or closed, since the structure was relaxed without one, which can move the bonds that set it.", "The undoped crystal's own electrons and holes change the coefficient by 10 μV/K or more up to 10²¹ per cm³ at 300 K, up to 10²¹ at 600 K and up to 10²¹ at 900 K, and the second set's often at heavier doping and lower temperature too. Those values, of which some even have their sign reversed, hang on the overlap, and on giving electrons and holes the same relaxation time.", "The undoped values hang on the overlap, and the coefficient above all on the assumption that electrons and holes have the same relaxation time. At 900 K the two sets disagree even in its sign, so the bands alone don't settle it.", "No doping that was calculated gives the coefficient the carriers' own sign, so they have no power factor.", "The remaining notes are on the crystal's structure and ground state.", "Started from a learned potential's guess instead, DFT relaxes the crystal into another form, with space group P6_3/mmc and 29.08 Å³ per atom, which is 43 meV per atom lower.", "The crystal lies 271 meV per atom above another structure of this formula, a measured one (COD 1540181) in space group F-43m."]}, "run_times": {"this_property": ["r²SCAN single point, 2 runs (4 atoms): 4 s (108 k-points) and 17 s (2,304 k-points) on 4 vCPUs (AMD EPYC).", "r²SCAN single point with band energies (4 atoms, 432 k-points, bands at 365 k-points): 12 s on 4 vCPUs (AMD EPYC).", "r²SCAN+SOC single point with band energies, 10 runs (4 atoms, 512 k-points): from 7 s (bands at 80 k-points) to 22 s (bands at 94 k-points) on 16 vCPUs, summing to 1.9 min.", "Gaussian-process model of a hybrid's correction to the bands, 3 runs: 2 s each on 4 vCPUs (AMD EPYC), summing to 6 s.", "HSE06+SOC single point with band energies, 2 runs (4 atoms, 64 k-points, light settings): 24 s (bands at 28 k-points) and 37 s (bands at 20 k-points) on 16 vCPUs.", "BoltzTraP2, band interpolation and Boltzmann transport (4 atoms, 6 bands, 709 irreducible k-points): 42 s on 4 vCPUs (AMD EPYC).", "BoltzTraP2, band interpolation and search for valleys (4 atoms, 6 bands, 709 irreducible k-points): 38 s on 4 vCPUs (AMD EPYC).", "Together these used 55 vCPU-minutes."]}}